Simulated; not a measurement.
{"formula": "Au3InSn3", "space_group": "R-3", "property": "optical response and colour of a metal", "method": {"name": "r²SCAN", "program": "dft", "known_error": "In our tests on 21 metals, its reflectance near 633 nm missed the measured one by 4 percentage points in the median, but by 19 to 28 in copper, TiN and AuAl₂, and in an earlier test by 38 in VN."}, "notes": ["The spectrum is that of independent particles, without local fields or spin–orbit coupling. The free electrons' damping isn't calculated, but taken as 0.1 eV. The transitions between bands are smeared by 0.1 eV, and their lifetimes, which would smooth peaks and dips, are left out.", "A reflectance is a flat surface's at normal incidence, and the colour is that of its mirror reflection in daylight. They and ε are means over polarisations. The film is free-standing and has that mean ε, and the sunlight is AM1.5G. The sphere is far smaller than the wavelength, and a value for a range is a mean over photon energy.", "r²SCAN puts the filled d bands of Au too high, so any transitions from them begin too low, in a true metal by some tenths of an eV.", "The lowest plasmon is taken as the first energy at which ε₁ rises through zero with an ε₂ under 2, or under 5 if that zero is sharp. The strongest peak of energy loss can lie far higher. Over 8 eV ε₁ often grazes zero, so the plasmon can be many eV wide, and another zero could have counted. Its energy hasn't been tested against measurement."], "structure": {"cell": {"a": 8.092, "c": 18.52}, "sites": [["Au", "18f", 0.0091, 0.3751, 0.4222], ["In", "6c", 0, 0, 0.1642], ["Sn", "18f", 0.0086, 0.2963, 0.6016]], "relaxed_in": "r²SCAN", "starting_structure": "a calculated one from the Alexandria database"}, "values": {"unscreened_plasma_energy_of_free_electrons_eV": 4.88, "polarisation_of_plasmon_and_onset": "none, as they are those of the mean ε", "lowest_plasmon_eV": 11.11, "interband_onset_eV": null, "reflectance_percent": {"450 nm": 73, "550 nm": 76, "633 nm": 75, "650 nm": 76}, "permittivity_at_633_nm": {"ε1": -21, "ε2": 22}, "interband_ε2": {"0.5 eV": 129, "0.75 eV": 89, "1 eV": 65, "1.25 eV": 43, "1.5 eV": 34, "2 eV": 21, "3 eV": 8.3, "5 eV": 3.3}, "plasmonic_quality_−ε1/ε2_at_633_nm": 0.93, "colour_CIELAB": {"L*": 90, "a*": -1, "b*": 2, "C*": 2}, "sunlight_absorbed_by_an_opaque_piece_percent": 22, "daylight_through_a_10_nm_film_percent": 19, "width_of_hyperbolic_range_eV": 0.0, "absorption_of_a_small_sphere_in_water_um2_per_um3": {"400 to 700 nm": 12, "700 to 1350 nm": 2.4}, "mean_interband_ε2_from_800_to_2500_nm": 67}, "ground_state": {"method": "r²SCAN", "program": "dft", "energy_above_hull_meV_per_atom": 104, "magnetic_order": "none"}, "notes_on_the_results": {"notes": ["With the transitions between bands, the lowest plasmon lies at 11.11 eV, where the mean ε₁ rises through zero and ε₂, with the free electrons' part, is 1.1.", "The mean ε₂ of the transitions between bands is already over 1 at 0.3 eV, the lowest energy that is looked at, so no onset is given. A clear window, in which it stays under 1 just above the plasmon, is looked for only where the plasmon lies under 5 eV.", "The absorption of a small sphere of it in water has no strong, clear peak between 0.5 and 5 eV, but rises to 158 μm² per μm³ by 5 eV. The sphere's plasmon needs ε₁ near −3.5 and a small ε₂."]}, "run_times": {"this_property": ["r²SCAN single point with independent-particle optics (14 atoms, 162 k-points, 210 bands, k·p interpolation between the k-points): 4.1 min on 4 vCPUs (Intel Xeon)."]}}